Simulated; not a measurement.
{"formula": "FeSO4·H2O", "space_group": "C2/c", "property": "Bader charges", "method": {"name": "r²SCAN+U (U = 2.5 eV on Fe), with Bader's analysis of the density", "program": "our DFT code", "known_error": "In our tests on over 100 crystals, our DFT code's and VASP's mean charges of an element differed by 0.01 e in the median, and by about 0.3 e at most, in perchlorates, where our DFT code's match a calculation with all the electrons."}, "notes": ["Sites are numbered by element in the order of the structure's list, and are given only where an element's atoms differ by 0.05 e or more.", "A Bader charge is not an oxidation state: in a salt it's usually smaller, and in an alloy it also counts how the atoms share the space.", "Our own script averages the atoms' charges, and gives any maximum of the density on a bond between two like atoms of a non-metal or metalloid to those atoms.", "The remaining notes are on the crystal's structure and ground state.", "In our tests on oxides, the gap in r²SCAN with a U missed measured ones by 0.5 eV on average, and was about as often too wide as too narrow.", "r²SCAN+U can choose the wrong magnetic order, or give one to a crystal that really has none."], "values": {"mean_charges_e": {"Fe": 1.57, "H": 0.65, "S": 4.1, "O": -1.39}, "charges_of_unlike_sites_e": {"O1": -1.27, "O2": -1.42, "O3": -1.42}, "mean_basin_volumes_Å3": {"Fe": 9.7, "H": 1.7, "S": 3.5, "O": 15.1}}, "structure": {"cell": {"a": 6.983, "b": 7.675, "c": 7.635, "beta": 116.04}, "sites": [["Fe", "4c", 0.25, 0.25, 0], ["H", "8f", 0.0859, 0.033, 0.7073], ["S", "4e", 0, 0.4097, 0.25], ["O", "4e", 0, 0.8923, 0.25], ["O", "8f", 0.0158, 0.3014, 0.0986], ["O", "8f", 0.1925, 0.4759, 0.8383]], "relaxed_in": "r²SCAN+U (U = 2.5 eV on Fe)", "starting_structure": "a measured one from the Crystallography Open Database"}, "ground_state": {"method": "r²SCAN+U", "program": "our DFT code", "energy_above_hull_meV_per_atom": 0, "magnetic_order": "antiferromagnetic"}, "run_times": {"this_property": ["Our DFT code, r²SCAN+U single point with Bader charges (36 atoms, 120 k-points, spin-polarised): 67 s on 16 vCPUs (AMD EPYC)."]}}